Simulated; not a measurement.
{"formula": "SrCrO4", "space_group": "P2_1/c", "property": "an insulator's optical gap, which is its quasiparticle gap less the exciton's binding", "method": {"name": "G₀W₀ with the Bethe–Salpeter equation, starting from the crystal as relaxed in r²SCAN", "program": "dft", "as_run": ["Optical gap by G₀W₀ and the Bethe–Salpeter equation, in the DFT code, from r²SCAN's states on its structure from r²SCAN. Spin–orbit coupling, phonons and the ions' screening are left out."], "by_quantity": ["optical gap: G₀W₀ and the Bethe–Salpeter equation, for the lowest exciton, which may be dark or indirect"], "in_general": "The lowest singlet exciton's binding energy is taken off G₀W₀'s gap from r²SCAN. Spin–orbit coupling, phonons and the ions' screening are left out. The result missed 45 measured optical gaps above 3 eV by 0.4 eV on average, against HSE06's 0.8. It averaged 0.3 eV too low above 5 eV. Those tests extrapolated the basis, where this calculation takes the DFT code's correction for it, and their errors needn't hold where compact d or f levels form a band edge. The DFT code calculates the quasiparticle levels and solves the equation. Our own scripts extrapolate both in k-points, apply the DFT code's correction for the incomplete basis, subtract the binding from the gap, and use the Wannier–Mott formula for an exciton that is too wide.", "caveats": ["No parameter was fitted to measurement, but r²SCAN is G₀W₀'s usual start here because it came nearest to measured gaps in tests, which may have included this crystal."]}, "notes": ["Optical gap by G₀W₀ and the Bethe–Salpeter equation, in the DFT code, from r²SCAN's states on its structure from r²SCAN. Spin–orbit coupling, phonons and the ions' screening are left out."], "caution": "Some of these results are doubtful; see the notes after them.", "values": {"optical_gap_by_G₀W₀_and_the_Bethe–Salpeter_equation_in_eV": 2.57, "energy_of_the_lowest_direct_exciton_by_G₀W₀_and_the_Bethe–Salpeter_equation_in_eV": 2.61, "excess_of_the_least_direct_gap_over_the_band_gap_by_G₀W₀_before_the_exciton_in_eV": 0.04, "binding_energy_of_the_exciton_that_the_optical_gap_counts_in_eV": 2.49, "band_gap_by_G₀W₀_before_the_exciton_in_eV": 5.06, "is_found_to_have_a_dark_or_weak_lowest_exciton_with_no_bright_line_within_0.4_eV_(counted_as_no_if_its_brightness_isn't_calculated)": true}, "structure": {"cell": {"a": 6.734, "b": 7.392, "c": 8.595, "beta": 126.57}, "sites": [["Sr", "4e", 0.1709, 0.1578, 0.2731], ["Cr", "4e", 0.3119, 0.6652, 0.1971], ["O", "4e", 0.1199, 0.6618, 0.6197], ["O", "4e", 0.2003, 0.5046, 0.2568], ["O", "4e", 0.33, 0.6019, 0.0238], ["O", "4e", 0.4071, 0.2202, 0.1217]], "relaxed_in": "r²SCAN", "starting_structure": "a measured one from the Crystallography Open Database"}, "notes_on_the_results": {"notes": ["Band gap by G₀W₀: 5.06 eV, indirect, from the zone-boundary point k = (0.5, 0, 0) to Γ. The least direct gap is 5.10 eV, at the zone-boundary point k = (0.5, 0, 0). Other k-points, in another valley or along a flat band, lie so near an edge in energy that whether the gap is direct is too close to tell. Taken at face value, the valence band is 0.04 eV lower at Γ than at the zone-boundary point k = (0.5, 0, 0), and the conduction band is about as high at a point near k = (0.1, 0.17, 0.13) as at Γ. In r²SCAN the conduction-band bottom is at a point near k = (0.1, 0.17, 0.13), where G₀W₀'s band is too near its own bottom to tell which is lower. Here k is in the reciprocal axes of the conventional cell.", "On r²SCAN's bands, all moved by one shift, the equation binds the lowest singlet exciton by 2.54 eV below the least direct gap, with an electronic permittivity of 3.16 in the random-phase approximation, after numerical corrections to the 2.51 and 2.51 eV that meshes of 30 and 80 k-points give. On G₀W₀'s own levels, by a run on a coarse mesh, that becomes 2.49 eV.", "The lowest singlet is dark, with an oscillator strength under 0.0001 per nm³. It sets the optical gap all the same, since it can still absorb a little, by itself or with a phonon. Where the first bright line lies isn't settled.", "Optical gap: 2.57 eV, with a numerical error of about 0.26 eV. That error's share from the basis isn't measured for this crystal, but is taken as 40% of G₀W₀'s correction for it, and at least 0.25 eV. The binding energy is taken off the band gap, which lies a little under the least direct one.", "The compact d levels of Cr converge very slowly with the basis in GW, so where they form a band edge, the gap rests on the DFT code's correction for that basis, and may be off by a few tenths of an eV. But its accuracy isn't established for Cr, where the error may be larger."], "on_the_method": {"caveats": ["The compact d levels of Cr converge very slowly with the basis in GW, so where they form a band edge, the gap rests on the DFT code's correction for that basis, and may be off by a few tenths of an eV. But its accuracy isn't established for Cr, where the error may be larger."], "uncertainty_of_the_calculation": {"optical gap": "0.26 eV"}}}, "run_times": {"this_calculation": ["G₀W₀@r²SCAN quasiparticle energies with their ground state (24 atoms, 8 k-points, 876 bands, 100 eV screening cutoff): 41 s on 4 vCPUs (AMD EPYC).", "G₀W₀@r²SCAN quasiparticle energies with their ground state (24 atoms, 20 k-points, 876 bands, 100 eV screening cutoff): 44 s on 16 vCPUs (AMD EPYC).", "G₀W₀@r²SCAN quasiparticle energies without the basis correction, with their ground state (24 atoms, 20 k-points, 876 bands, 100 eV screening cutoff): 80 s on 16 vCPUs (Intel Xeon).", "G₀W₀@r²SCAN quasiparticle energies with the basis correction, with their ground state (24 atoms, 20 k-points, 574 bands, 101 eV screening cutoff): 2.3 min on 16 vCPUs (Intel Xeon).", "r²SCAN single point with band energies (24 atoms, 36 k-points, bands at 6 k-points): 19 s on 4 vCPUs (Intel Xeon Platinum 8488C).", "r²SCAN single point with band energies, 3 runs (24 atoms, 126 k-points): from 9 s (bands at 1 k-point) to 12 s (bands at 53 k-points) on 16 vCPUs (AMD EPYC), summing to 30 s.", "r²SCAN DFPT permittivity and Born charges with their ground state (24 atoms, 36 k-points): 2.0 min on 16 vCPUs (AMD EPYC).", "BSE@r²SCAN singlet and triplet excitons with their ground state and RPA screening, 5 runs (24 atoms): from 52 s (3×3×3 k-mesh, 20 valence and 10 conduction bands, 276 empty bands in the screening, 50 eV screening cutoff) to 9.2 min (80 k-points, 20 valence and 10 conduction bands, 276 empty bands in the screening, 50 eV screening cutoff) on 16 vCPUs (AMD EPYC), summing to 19 min.", "BSE@G₀W₀@r²SCAN singlet exciton with its quasiparticle energies and ground state (24 atoms, 30 k-points, 20 valence and 10 conduction bands, 780 empty bands in the screening, 100 eV screening cutoff): 16 min on 16 vCPUs (AMD EPYC).", "Together these used 11 vCPU-hours."]}}